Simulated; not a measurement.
{"formula": "TiTa2Mo6", "space_group": "P-31m", "property": "orbital make-up of the electronic states", "method": {"name": "r²SCAN, with Löwdin's projections of the states", "program": "our DFT code", "known_error": "In our tests on 61 crystals, our DFT code and VASP agreed within 0.05 eV on a centre and 1 point on a share nine times in ten, but another choice of orbitals often changes a share by 10 to 60% of itself, and typically moves a centre by 0.1 eV, or by 0.3 for an early metal's d and 0.7 for a metal's p."}, "notes": ["Our DFT code projects the states on free atoms' orbitals, made orthogonal by Löwdin's method, and our own script averages over energy, so counts and shares are approximate.", "A shell's centre is the mean energy of the middle 80% of its filled states, over all its element's atoms, and its marks are the means around their 10% and 90% points. Its count includes its share of the bonds, so a formally empty shell has one too.", "Energies are from the Fermi level, and states are counted down to −17 eV. A shell may have gaps between its marks, so its centre is a mean and needn't be a level. Weight in a distant band can pull a mark far out, and the centre too.", "Densities of states are of both spins, and are converged to about 5%, except beside narrow peaks and in dips. Those at the Fermi level are averaged over about 0.1 eV, so beside a steep edge they take in its tail.", "The rest of the states lies in shells that aren't named, such as most elements' outer s, or in no orbital, as between the atoms. Most metals' empty p shells aren't projected on, so their neighbours' counts and shares take in part of that weight.", "These states are calculated without spin–orbit coupling, which would split Ta 5d."], "structure": {"cell": {"a": 7.721, "c": 2.809}, "sites": [["Ti", "1a", 0, 0, 0], ["Ta", "2c", "1/3", "2/3", 0], ["Mo", "6k", 0.3313, 0, 0.3457]], "relaxed_in": "r²SCAN", "starting_structure": "a calculated one from the Alexandria database"}, "values": {"filled_shells": {"Ti 3d": {"electrons_per_atom": 2.8, "centre_eV": -1.55, "lower_mark_eV": -3.5, "upper_mark_eV": -0.2}, "Ta 5d": {"electrons_per_atom": 3.9, "centre_eV": -2.3, "lower_mark_eV": -4.2, "upper_mark_eV": -0.5}, "Mo 4d": {"electrons_per_atom": 5.2, "centre_eV": -2.37, "lower_mark_eV": -4.1, "upper_mark_eV": -0.8}}, "states_at_the_fermi_level_per_eV_per_atom": 0.64, "mean_states_per_eV_per_atom_in_ranges_from_the_fermi_level": {"−1.5 to 0 eV": 1.09, "−0.3 to 0 eV": 0.75, "0 to 0.3 eV": 0.56, "0 to 1.5 eV": 0.6}, "shares_at_the_fermi_level_percent": {"Mo 4d": 46, "Ti 3d": 20, "Ta 5d": 17, "the rest": 17}, "states_at_the_fermi_level_per_eV_per_atom_of_its_element": {"Ti 3d": 1.17, "Ta 5d": 0.5, "Mo 4d": 0.44}}, "ground_state": {"method": "r²SCAN", "program": "our DFT code", "energy_above_hull_meV_per_atom": 60, "magnetic_order": "none"}, "notes_on_the_results": {"notes": ["Within 1.5 eV of the Fermi level the density of states, per eV and atom and averaged over about 0.1 eV, is highest (1.53) at −1.25 eV. It stays above half of that from −2.78 to −0.18 eV, which reaches beyond those 1.5 eV. Within 1.5 eV of the Fermi level it is lowest (0.45) at +0.65 eV."]}, "run_times": {"this_property": ["Our DFT code, r²SCAN single point with density of states (9 atoms, 468 k-points, 2,300-point k-mesh for the density of states): 21 s on 16 vCPUs (AMD EPYC)."]}}